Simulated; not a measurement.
{"formula": "LaRh4In6", "space_group": "I-42m", "property": "orbital make-up of the electronic states", "method": {"name": "r²SCAN, with Löwdin's projections of the states", "program": "our DFT code", "known_error": "In our tests on 61 crystals, our DFT code and VASP agreed within 0.05 eV on a centre and 1 point on a share nine times in ten, but another choice of orbitals often changes a share by 10 to 60% of itself, and typically moves a centre by 0.1 eV, or by 0.3 for an early metal's d and 0.7 for a metal's p."}, "notes": ["Our DFT code projects the states on free atoms' orbitals, made orthogonal by Löwdin's method, and our own script averages over energy, so counts and shares are approximate.", "A shell's centre is the mean energy of the middle 80% of its filled states, over all its element's atoms, and its marks are the means around their 10% and 90% points. Its count includes its share of the bonds, so a formally empty shell has one too.", "Energies are from the Fermi level, and states are counted down to −12 eV, or −17 for La 5d, In 5s and In 5p. A shell may have gaps between its marks, so its centre is a mean and needn't be a level. Weight in a distant band can pull a mark far out, and the centre too.", "Densities of states are of both spins, and are converged to about 5%, except beside narrow peaks and in dips. Those at the Fermi level are averaged over about 0.1 eV, so beside a steep edge they take in its tail.", "The rest of the states lies in shells that aren't named, such as most elements' outer s, or in no orbital, as between the atoms. Most metals' empty p shells aren't projected on, so their neighbours' counts and shares take in part of that weight.", "The d shell of La is wide enough to take in part of the neighbours' states, so its weight in the filled states and at the Fermi level can be too high.", "The f shell of La is empty in the free atom, so its count is mixed in from other states, and its weight in the filled states and at the Fermi level depends much on the projection.", "These states are calculated without spin–orbit coupling, which would split In 5p."], "structure": {"cell": {"a": 6.928, "c": 9.938}, "sites": [["La", "2a", 0, 0, 0], ["Rh", "8i", 0.1774, 0.1774, 0.4262], ["In", "4c", 0, 0.5, 0], ["In", "8i", 0.1762, 0.1762, 0.7041]], "relaxed_in": "r²SCAN", "starting_structure": "a calculated one from the Alexandria database"}, "values": {"filled_shells": {"La 5d": {"electrons_per_atom": 2.1, "centre_eV": -2.26, "lower_mark_eV": -5.7, "upper_mark_eV": -0.4}, "La 4f": {"electrons_per_atom": 0.2, "centre_eV": -1.3, "lower_mark_eV": -3.5, "upper_mark_eV": -0.2}, "Rh 4d": {"electrons_per_atom": 8.4, "centre_eV": -2.03, "lower_mark_eV": -3.8, "upper_mark_eV": -0.8}, "In 5s": {"electrons_per_atom": 1.2, "centre_eV": -5.35, "lower_mark_eV": -7.5, "upper_mark_eV": -1.7}, "In 5p": {"electrons_per_atom": 1.8, "centre_eV": -2.72, "lower_mark_eV": -6.3, "upper_mark_eV": -0.4}}, "states_at_the_fermi_level_per_eV_per_atom": 0.52, "mean_states_per_eV_per_atom_in_ranges_from_the_fermi_level": {"−1.5 to 0 eV": 1.06, "−0.3 to 0 eV": 0.56, "0 to 0.3 eV": 0.48, "0 to 1.5 eV": 0.37}, "shares_at_the_fermi_level_percent": {"In 5p": 50, "Rh 4d": 29, "La 5d": 9, "In 5s": 5, "La 4f": 2, "the rest": 5}, "states_at_the_fermi_level_per_eV_per_atom_of_its_element": {"La 5d": 0.5, "La 4f": 0.12, "Rh 4d": 0.42, "In 5s": 0.044, "In 5p": 0.48}}, "ground_state": {"method": "r²SCAN", "program": "our DFT code", "energy_above_hull_meV_per_atom": 66, "magnetic_order": "none"}, "notes_on_the_results": {"notes": ["Within 1.5 eV of the Fermi level the density of states, per eV and atom and averaged over about 0.1 eV, is highest (2.03) at −1.25 eV. It stays above half of that from −2.12 to −0.83 eV, which reaches beyond those 1.5 eV. Within 1.5 eV of the Fermi level it is lowest (0.22) at +0.95 eV."]}, "run_times": {"this_property": ["Our DFT code, r²SCAN single point with density of states (11 atoms, 7×7×7 k-mesh, 13×13×13 k-mesh for the density of states): 58 s on 16 vCPUs (AMD EPYC)."]}}